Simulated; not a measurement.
{"formula": "Zn3In2O6", "space_group": "P1", "property": "electric field gradients and quadrupole couplings", "method": {"name": "r²SCAN", "program": "dft", "known_error": "In our tests on 74 crystals, 83 quadrupole couplings of various elements lay typically 10% from the measured ones, and within 25% four times in five, though small ones can be far off."}, "notes": ["The gradients are for atoms at rest. Vzz is the tensor's principal value of largest size. A coupling is the size of eQVzz/h, for the isotope's tabulated quadrupole moment Q (Stone, IAEA, INDC(NDS)-0833, 2021). A site's number counts its element's sites in the structure's order.", "Spin–orbit coupling is left out, which can move the gradients at and beside In. In our tests it moved some heavy elements' by next to nothing, and Bi's in Bi₂Se₃ by over half.", "The remaining notes are on the crystal's structure and ground state.", "The gap of an oxide of Zn, Cd, In or tetravalent Sn in r²SCAN is often half the real one."], "caution": "Some of these results are doubtful; see the notes after them.", "structure": {"cell": {"a": 5.816, "b": 6.728, "c": 14.282, "alpha": 83.35, "beta": 85.96, "gamma": 90.04}, "sites": [["Zn", "1a", 0, 0, 0], ["Zn", "1a", -0.0005, 0.488, 0.01], ["Zn", "1a", 0.0608, 0.1035, 0.6078], ["Zn", "1a", 0.1931, 0.7892, 0.8185], ["Zn", "1a", 0.262, 0.8922, 0.4332], ["Zn", "1a", 0.2618, 0.3894, 0.4301], ["Zn", "1a", 0.5024, 0.2494, 1.0027], ["Zn", "1a", 0.5632, 0.338, 0.6098], ["Zn", "1a", 0.6986, 0.5472, 0.8173], ["Zn", "1a", 0.701, 0.0471, 0.8123], ["Zn", "1a", 0.7562, 0.6412, 0.4349], ["Zn", "1a", 0.7611, 0.1413, 0.4315], ["In", "1a", 0.061, 0.5842, 0.6258], ["In", "1a", 0.126, 0.6946, 0.2216], ["In", "1a", 0.1321, 0.1923, 0.2179], ["In", "1a", 0.2029, 0.2886, 0.8136], ["In", "1a", 0.5002, 0.7478, 1.0002], ["In", "1a", 0.5611, 0.8534, 0.6311], ["In", "1a", 0.6303, 0.4409, 0.2228], ["In", "1a", 0.6325, 0.9461, 0.2189], ["O", "1a", 0.0258, 0.0299, 0.8182], ["O", "1a", 0.031, 0.5566, 0.7855], ["O", "1a", 0.0887, 0.6281, 0.4737], ["O", "1a", 0.0873, 0.1336, 0.4677], ["O", "1a", 0.1611, 0.7468, 0.9673], ["O", "1a", 0.1743, 0.2596, 0.9685], ["O", "1a", 0.2102, 0.853, 0.6413], ["O", "1a", 0.2365, 0.318, 0.6514], ["O", "1a", 0.2832, 0.4263, 0.2924], ["O", "1a", 0.286, 0.9247, 0.2941], ["O", "1a", 0.4762, 0.7104, 0.1472], ["O", "1a", 0.4776, 0.214, 0.144], ["O", "1a", 0.5307, 0.7997, 0.796], ["O", "1a", 0.5497, 0.2984, 0.8111], ["O", "1a", 0.5856, 0.38, 0.4685], ["O", "1a", 0.5874, 0.8835, 0.4761], ["O", "1a", 0.6736, 0.0131, 0.9688], ["O", "1a", 0.6848, 0.5021, 0.9657], ["O", "1a", 0.7087, 0.5777, 0.6396], ["O", "1a", 0.7393, 0.1047, 0.6496], ["O", "1a", 0.7814, 0.6776, 0.2956], ["O", "1a", 0.786, 0.1729, 0.2932], ["O", "1a", 0.9738, 0.4625, 0.1477], ["O", "1a", 0.9788, 0.9605, 0.1428]], "relaxed_in": "r²SCAN", "starting_structure": "a calculated one from the Materials Project"}, "values": {"sites": {"Zn1": {"Vzz_1e21_V_per_m2": -1.02, "asymmetry": 0.95, "isotope": "67Zn", "quadrupole_coupling_size_MHz": 3.0, "highest_NQR_line_MHz": 0.8}, "Zn2": {"Vzz_1e21_V_per_m2": 1.22, "asymmetry": 0.78, "isotope": "67Zn", "quadrupole_coupling_size_MHz": 3.6, "highest_NQR_line_MHz": 0.988}, "Zn3": {"Vzz_1e21_V_per_m2": -1.71, "asymmetry": 0.48, "isotope": "67Zn", "quadrupole_coupling_size_MHz": 5.05, "highest_NQR_line_MHz": 1.45}, "Zn4": {"Vzz_1e21_V_per_m2": 5.84, "asymmetry": 0.59, "isotope": "67Zn", "quadrupole_coupling_size_MHz": 17.2, "highest_NQR_line_MHz": 4.88}, "Zn5": {"Vzz_1e21_V_per_m2": 1.21, "asymmetry": 0.28, "isotope": "67Zn", "quadrupole_coupling_size_MHz": 3.56, "highest_NQR_line_MHz": 1.05}, "Zn6": {"Vzz_1e21_V_per_m2": 1.25, "asymmetry": 0.14, "isotope": "67Zn", "quadrupole_coupling_size_MHz": 3.68, "highest_NQR_line_MHz": 1.1}, "Zn7": {"Vzz_1e21_V_per_m2": -1.0, "asymmetry": 0.42, "isotope": "67Zn", "quadrupole_coupling_size_MHz": 2.96, "highest_NQR_line_MHz": 0.859}, "Zn8": {"Vzz_1e21_V_per_m2": 1.67, "asymmetry": 0.8, "isotope": "67Zn", "quadrupole_coupling_size_MHz": 4.91, "highest_NQR_line_MHz": 1.34}, "Zn9": {"Vzz_1e21_V_per_m2": 5.52, "asymmetry": 0.6, "isotope": "67Zn", "quadrupole_coupling_size_MHz": 16.3, "highest_NQR_line_MHz": 4.6}, "Zn10": {"Vzz_1e21_V_per_m2": 6.68, "asymmetry": 0.59, "isotope": "67Zn", "quadrupole_coupling_size_MHz": 19.7, "highest_NQR_line_MHz": 5.57}, "Zn11": {"Vzz_1e21_V_per_m2": 1.27, "asymmetry": 0.1, "isotope": "67Zn", "quadrupole_coupling_size_MHz": 3.74, "highest_NQR_line_MHz": 1.12}, "Zn12": {"Vzz_1e21_V_per_m2": 0.78, "asymmetry": 0.35, "isotope": "67Zn", "quadrupole_coupling_size_MHz": 2.31, "highest_NQR_line_MHz": 0.677}, "In1": {"Vzz_1e21_V_per_m2": 2.62, "asymmetry": 0.23, "Vzz_axis": "at 74° to its shortest bond (to O)", "isotope": "115In", "quadrupole_coupling_size_MHz": 48.9, "highest_NQR_line_MHz": 8.11}, "In2": {"Vzz_1e21_V_per_m2": 8.78, "asymmetry": 0.14, "Vzz_axis": "at 57° to its shortest bond (to O)", "isotope": "115In", "quadrupole_coupling_size_MHz": 164, "highest_NQR_line_MHz": 27.3}, "In3": {"Vzz_1e21_V_per_m2": 8.83, "asymmetry": 0.04, "Vzz_axis": "at 64° to its shortest bond (to O)", "isotope": "115In", "quadrupole_coupling_size_MHz": 165, "highest_NQR_line_MHz": 27.5}, "In4": {"Vzz_1e21_V_per_m2": 9.4, "asymmetry": 0.98, "isotope": "115In", "quadrupole_coupling_size_MHz": 175, "highest_NQR_line_MHz": 26.8}, "In5": {"Vzz_1e21_V_per_m2": 6.16, "asymmetry": 0.51, "Vzz_axis": "towards a neighbouring O", "isotope": "115In", "quadrupole_coupling_size_MHz": 115, "highest_NQR_line_MHz": 18.8}, "In6": {"Vzz_1e21_V_per_m2": 7.76, "asymmetry": 0.57, "Vzz_axis": "towards a neighbouring O", "isotope": "115In", "quadrupole_coupling_size_MHz": 145, "highest_NQR_line_MHz": 23.5}, "In7": {"Vzz_1e21_V_per_m2": 9.08, "asymmetry": 0.21, "Vzz_axis": "at 67° to its shortest bond (to O)", "isotope": "115In", "quadrupole_coupling_size_MHz": 170, "highest_NQR_line_MHz": 28.2}, "In8": {"Vzz_1e21_V_per_m2": 8.28, "asymmetry": 0.06, "Vzz_axis": "at 61° to its shortest bond (to O)", "isotope": "115In", "quadrupole_coupling_size_MHz": 155, "highest_NQR_line_MHz": 25.7}, "O1": {"Vzz_1e21_V_per_m2": -7.1, "asymmetry": 0.29, "isotope": "17O", "quadrupole_coupling_size_MHz": 4.39, "highest_NQR_line_MHz": 1.3}, "O2": {"Vzz_1e21_V_per_m2": -2.52, "asymmetry": 0.65, "isotope": "17O", "quadrupole_coupling_size_MHz": 1.56, "highest_NQR_line_MHz": 0.438}, "O3": {"Vzz_1e21_V_per_m2": 0.62, "asymmetry": 0.76, "isotope": "17O", "quadrupole_coupling_size_MHz": 0.386, "highest_NQR_line_MHz": 0.106}, "O4": {"Vzz_1e21_V_per_m2": -2.04, "asymmetry": 0.11, "isotope": "17O", "quadrupole_coupling_size_MHz": 1.26, "highest_NQR_line_MHz": 0.378}, "O5": {"Vzz_1e21_V_per_m2": -3.66, "asymmetry": 0.82, "isotope": "17O", "quadrupole_coupling_size_MHz": 2.27, "highest_NQR_line_MHz": 0.617}, "O6": {"Vzz_1e21_V_per_m2": -1.64, "asymmetry": 0.41, "isotope": "17O", "quadrupole_coupling_size_MHz": 1.02, "highest_NQR_line_MHz": 0.296}, "O7": {"Vzz_1e21_V_per_m2": -6.76, "asymmetry": 0.15, "isotope": "17O", "quadrupole_coupling_size_MHz": 4.18, "highest_NQR_line_MHz": 1.25}, "O8": {"Vzz_1e21_V_per_m2": -2.57, "asymmetry": 0.7, "isotope": "17O", "quadrupole_coupling_size_MHz": 1.59, "highest_NQR_line_MHz": 0.442}, "O9": {"Vzz_1e21_V_per_m2": 0.45, "asymmetry": 0.18, "isotope": "17O", "quadrupole_coupling_size_MHz": 0.28, "highest_NQR_line_MHz": 0.083}, "O10": {"Vzz_1e21_V_per_m2": -0.59, "asymmetry": 0.66, "isotope": "17O", "quadrupole_coupling_size_MHz": 0.366, "highest_NQR_line_MHz": 0.102}, "O11": {"Vzz_1e21_V_per_m2": 1.66, "asymmetry": 0.07, "isotope": "17O", "quadrupole_coupling_size_MHz": 1.03, "highest_NQR_line_MHz": 0.308}, "O12": {"Vzz_1e21_V_per_m2": 0.29, "asymmetry": 0.51, "isotope": "17O", "quadrupole_coupling_size_MHz": 0.182, "highest_NQR_line_MHz": 0.052}, "O13": {"Vzz_1e21_V_per_m2": -1.86, "asymmetry": 0.09, "isotope": "17O", "quadrupole_coupling_size_MHz": 1.15, "highest_NQR_line_MHz": 0.344}, "O14": {"Vzz_1e21_V_per_m2": -7.69, "asymmetry": 0.18, "isotope": "17O", "quadrupole_coupling_size_MHz": 4.76, "highest_NQR_line_MHz": 1.42}, "O15": {"Vzz_1e21_V_per_m2": -2.0, "asymmetry": 0.09, "isotope": "17O", "quadrupole_coupling_size_MHz": 1.24, "highest_NQR_line_MHz": 0.371}, "O16": {"Vzz_1e21_V_per_m2": -0.9, "asymmetry": 0.48, "isotope": "17O", "quadrupole_coupling_size_MHz": 0.559, "highest_NQR_line_MHz": 0.161}, "O17": {"Vzz_1e21_V_per_m2": -4.81, "asymmetry": 0.74, "isotope": "17O", "quadrupole_coupling_size_MHz": 2.98, "highest_NQR_line_MHz": 0.823}, "O18": {"Vzz_1e21_V_per_m2": 3.3, "asymmetry": 0.95, "isotope": "17O", "quadrupole_coupling_size_MHz": 2.04, "highest_NQR_line_MHz": 0.544}, "O19": {"Vzz_1e21_V_per_m2": -6.89, "asymmetry": 0.19, "isotope": "17O", "quadrupole_coupling_size_MHz": 4.26, "highest_NQR_line_MHz": 1.27}, "O20": {"Vzz_1e21_V_per_m2": -4.59, "asymmetry": 0.52, "isotope": "17O", "quadrupole_coupling_size_MHz": 2.84, "highest_NQR_line_MHz": 0.813}, "O21": {"Vzz_1e21_V_per_m2": 0.35, "asymmetry": 0.58, "isotope": "17O", "quadrupole_coupling_size_MHz": 0.218, "highest_NQR_line_MHz": 0.062}, "O22": {"Vzz_1e21_V_per_m2": 0.29, "asymmetry": 0.26, "isotope": "17O", "quadrupole_coupling_size_MHz": 0.181, "highest_NQR_line_MHz": 0.054}, "O23": {"Vzz_1e21_V_per_m2": 0.52, "asymmetry": 0.47, "isotope": "17O", "quadrupole_coupling_size_MHz": 0.321, "highest_NQR_line_MHz": 0.093}, "O24": {"Vzz_1e21_V_per_m2": 0.28, "asymmetry": 0.3, "isotope": "17O", "quadrupole_coupling_size_MHz": 0.172, "highest_NQR_line_MHz": 0.051}}}, "ground_state": {"method": "r²SCAN", "program": "dft", "energy_above_hull_meV_per_atom": 42, "magnetic_order": "none"}, "notes_on_the_results": {"notes": ["By Löwdin's projections, In3's p orbital along the axis of Vzz holds 0.40 electrons, and the two across it 0.39 each on average; In4's p orbital along the axis of Vzz holds 0.43 electrons, and the two across it 0.42 each on average; In7's p orbital along the axis of Vzz holds 0.39 electrons, and the two across it 0.39 each on average. These counts move charge from anions to cations, so they compare only between sites with like neighbours, and to about 0.03 electron. In our tests an imbalance of under 0.2 electron followed the gradient poorly.", "Where the asymmetry is near 1, Vzz's sign and axis say little."]}, "run_times": {"this_property": ["r²SCAN single point with electric field gradients (44 atoms, 80 k-points): 68 s on 16 vCPUs (AMD EPYC).", "r²SCAN single point (44 atoms, 80 k-points): 94 s on 16 vCPUs (AMD EPYC).", "Together these used 43 vCPU-minutes."]}}